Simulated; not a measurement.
{"formula": "Sr2AlRhO6", "space_group": "Fm-3m", "property": "optical response and colour of a metal", "method": {"name": "r²SCAN", "program": "dft", "known_error": "In our tests on 21 metals, its reflectance near 633 nm missed the measured one by 4 percentage points in the median, but by 19 to 28 in copper, TiN and AuAl₂, and in an earlier test by 38 in VN."}, "notes": ["The spectrum is that of independent particles, without local fields or spin–orbit coupling. The free electrons' damping isn't calculated, but taken as 0.1 eV. The transitions between bands are smeared by 0.1 eV, and their lifetimes, which would smooth peaks and dips, are left out.", "A reflectance is a flat surface's at normal incidence, and the colour is that of its mirror reflection in daylight. They and ε are means over polarisations. The film is free-standing and has that mean ε, and the sunlight is AM1.5G. The sphere is far smaller than the wavelength, and a value for a range is a mean over photon energy. The dip is the lowest clear local minimum from 390 to 750 nm, and its place is only rough.", "These are the figures of the magnetic order that is given, and can change much with that order. The plasma energy and colour can be far off if the moments are false. Its magnetic order, with its orbitals, has less symmetry than the structure, and so adds to any difference between polarisations. Domains, or warmth, would average that part out.", "The lowest plasmon is taken as the first energy at which ε₁ rises through zero with an ε₂ under 2, or under 5 if that zero is sharp. The strongest peak of energy loss can lie far higher.", "The remaining notes are on the crystal's structure and ground state.", "Without a U, r²SCAN can turn an insulating oxide or halide with moments into a metal.", "r²SCAN can give a metal moments that are too large, or that the real one lacks, and can choose the wrong order."], "caution": "Some of these results are doubtful; see the notes after them.", "structure": {"cell": {"a": 7.687}, "sites": [["Sr", "8c", 0.25, 0.25, 0.25], ["Al", "4a", 0, 0, 0], ["Rh", "4b", 0.5, 0.5, 0.5], ["O", "24e", 0.2461, 0, 0]], "relaxed_in": "r²SCAN", "starting_structure": "a calculated one from the Alexandria database"}, "values": {"unscreened_plasma_energy_of_free_electrons_eV": 2.13, "polarisation_of_plasmon_and_onset": "in the direction in which the crystal conducts best", "lowest_plasmon_eV": 1.35, "interband_onset_eV": null, "width_of_clear_window_above_plasmon_eV": 0.16, "reflectance_percent": {"450 nm": 9, "550 nm": 10, "633 nm": 15, "650 nm": 15}, "permittivity_at_633_nm": {"ε1": 2.3, "ε2": 2.9}, "dip_in_reflectance": {"wavelength_nm": 490, "reflectance_percent": 8}, "interband_ε2": {"0.5 eV": 1.6, "0.75 eV": 29, "1 eV": 4.6, "1.25 eV": 0.62, "1.5 eV": 1.2, "2 eV": 2.7, "3 eV": 0.75, "5 eV": 3.1}, "colour_CIELAB": {"L*": 39, "a*": 9, "b*": 5, "C*": 11}, "sunlight_absorbed_by_an_opaque_piece_percent": 72, "daylight_through_a_10_nm_film_percent": 81, "width_of_hyperbolic_range_eV": null, "absorption_of_a_small_sphere_in_water_um2_per_um3": {"400 to 700 nm": 9.0, "700 to 1350 nm": 19}, "mean_interband_ε2_from_800_to_2500_nm": 7.6}, "ground_state": {"method": "r²SCAN", "program": "dft", "energy_above_hull_meV_per_atom": 0, "magnetic_order": "antiferromagnetic"}, "notes_on_the_results": {"notes": ["The free electrons' plasma energy is 2.13 eV (2.6 at 35° from c, 2.6 at 45° from b and 0.4 at 55° from b). The plasmon is given for light polarised in the direction in which the crystal conducts best. With the transitions between bands, the lowest plasmon lies at 1.35 eV, where that polarisation's ε₁ rises through zero and ε₂, with the free electrons' part, is 0.91.", "Up to 8 eV, the mean ε₂ of the transitions between bands has local peaks of 29 at 0.8 eV, 2.9 at 1.9 eV, 4.2 at 4.4 eV and 4.4 at 6.0 eV. For light polarised in the direction in which the crystal conducts best, the ε₂ of the transitions between bands is already over 1 at 0.3 eV, the lowest energy that is looked at, so no onset is given. But it falls under 1 higher up. Counting only energies below 5 eV, it stays there longest from 2.63 eV, and that stretch ends at 3.44 eV. It stays under 1 from the plasmon up to 1.51 eV, which is a clear window of 0.16 eV.", "At 633 nm, depending on the polarisation, the reflectance runs from 12 to 21%, a contrast of 9 points.", "Between 0.5 and 5 eV, a small sphere of it in water absorbs with its most prominent peak at 1.15 eV, where its cross-section for each volume is 89 μm² per μm³ and ε is −3.4 + 1.0i for the polarisation that absorbs most. The sphere's plasmon needs ε₁ near −3.5 and a small ε₂.", "From 0.3 eV, the lowest energy that is looked at, to 0.59 eV the crystal is hyperbolic: ε₁ is negative for one polarisation and positive for another, and in both larger in size than ε₂. The loss matters least at 0.44 eV, where ε is −30 + 9.3i at 43° from a and 25 + 0.96i at 55° from c. Its upper end is set by the negative ε₁, and just beyond it ε is −7.0 + 7.2i at 41° from a.", "Along the direction that has next to no free electrons, ε₁ is negative near 1.1 eV, just above a strong transition between bands. Local fields would move that resonance up, and its lifetime, which the smearing here gives no far tail, would weaken it. So a contrast, a colour or a hyperbolic range that rests on it is unreliable.", "The order of its spins splits polarisations that the structure makes alike, so its contrast between polarisations and any hyperbolic range may owe something to that order, and aren't given as values.", "The remaining notes are on the crystal's structure and ground state.", "The crystal's relaxation began in space group I4/m with 10 atoms in the primitive cell, and ended within 0.03 Å of the higher symmetry of space group Fm-3m.", "Against the structure on which the magnetic orders were first compared, the lowest one's relaxation shifts atoms by up to 0.04 Å.", "The ground state leaves out spin–orbit coupling, which is strong on Rh, and can change or remove the moments, and with them the order and any gap."]}, "run_times": {"this_property": ["r²SCAN single point with independent-particle optics (20 atoms, 512 k-points, 182 bands, k·p interpolation between the k-points, spin-polarised): 3.4 min on 16 vCPUs (AMD EPYC)."]}}